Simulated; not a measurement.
{"formula": "Gd2Ni12P7", "space_group": "P-6", "property": "Bader charges", "method": {"name": "r²SCAN, with Bader's analysis of the density", "program": "our DFT code", "known_error": "In our tests on over 100 crystals, our DFT code's and VASP's mean charges of an element differed by 0.01 e in the median, and by about 0.3 e at most, in perchlorates, where our DFT code's match a calculation with all the electrons."}, "notes": ["Sites are numbered by element in the order of the structure's list, and are given only where an element's atoms differ by 0.05 e or more.", "A Bader charge is not an oxidation state: in a salt it's usually smaller, and in an alloy it also counts how the atoms share the space.", "Our own script averages the atoms' charges, and gives any maximum of the density on a bond between two like atoms of a non-metal or metalloid to those atoms.", "Electrons between the atoms, as in an electride, count as an atom's unless the density has a maximum there.", "The remaining notes are on the crystal's structure and ground state.", "r²SCAN can choose the wrong magnetic order in a metal."], "structure": {"cell": {"a": 8.992, "c": 3.686}, "sites": [["Gd", "1a", 0, 0, 0], ["Gd", "1d", "1/3", "2/3", 0.5], ["Ni", "3j", 0.099, 0.394, 0], ["Ni", "3j", 0.3935, 0.2108, 0], ["Ni", "3k", 0.0469, 0.7626, 0.5], ["Ni", "3k", 0.5476, 0.1211, 0.5], ["P", "1e", "2/3", "1/3", 0], ["P", "3j", 0.0727, 0.6298, 0], ["P", "3k", 0.2647, 0.0381, 0.5]], "relaxed_in": "r²SCAN", "starting_structure": "a calculated one from the Open Quantum Materials Database"}, "values": {"mean_charges_e": {"Gd": 1.57, "Ni": 0.11, "P": -0.63}, "charges_of_unlike_sites_e": {"Ni1": 0.02, "Ni2": 0.08, "Ni3": 0.02, "Ni4": 0.31, "P1": -0.36, "P2": -0.66, "P3": -0.7}, "mean_basin_volumes_Å3": {"Gd": 15.1, "Ni": 10.6, "P": 14.4}}, "ground_state": {"method": "r²SCAN", "program": "our DFT code", "energy_above_hull_meV_per_atom": 0, "magnetic_order": "ferrimagnetic", "kind_of_order_is_decided_in_this_method": false}, "notes_on_the_results": {"notes": ["The remaining notes are on the crystal's structure and ground state.", "Its opposed Gd moments are equal, as in an antiferromagnet, and it counts as ferrimagnetic only because no symmetry relates their sites."]}, "run_times": {"this_property": ["Our DFT code, r²SCAN single point with Bader charges, with its SCF unconverged (21 atoms, 504 k-points, spin-polarised): 8.1 min on 16 vCPUs (AMD EPYC).", "Our DFT code, r²SCAN single point with Bader charges (21 atoms, 504 k-points, spin-polarised): 12 min on 32 vCPUs (AMD EPYC).", "Together these used 8.6 vCPU-hours."]}}